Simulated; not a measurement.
{"material": "amorphous SiO₂/largely crystalline HfO₂ with an oxide layer of 75% La and 25% Lu", "family": "dipole layers between amorphous silica and largely crystalline hafnia", "design": {"dopant": "Lu", "codopant": "La", "share": 75}, "added_cations_1e14_per_cm2": {"La": 5.44, "Lu": 1.81}, "method": "Learned potentials made this structure. NEP89 quenched the two films, and PET-MAD relaxed them, and then, with every mass set to 25 u, melted the middle of the stack at 5000 K, held it at 3200 K for 4.5 ps, cooled it to 1400 K in 9 ps and then to 100 K, and relaxed it. r²SCAN at 500 eV (PAW, Γ point, dipole correction) then relaxed it for up to 12 steps, towards 0.12 eV/Å. Atoms tagged 0 stayed where the potentials put them, and those tagged 2 moved as one body. The undoped stacks' and crystalline oxides' values were calculated beforehand in the DFT code, with the same PAW files. A threshold shift is the vacuum step of a blank, which is the same stack with a layer of HfO₂, less this stack's.", "check_against_measurements": "This method missed its check: for six elements, differences between mean shifts were 0.32 V off, where 0.25 was allowed and predicting no change gives 0.44. That supports a large change's direction, and not its size. The other quantities are unchecked. No measured shift was compared for Lu.", "limits": "There is no silicon channel, gate metal or fixed charge, and the layer was put at the interface by hand. The potentials have no explicit long-range electrostatics. PET-MAD's energies favour large dipoles more than r²SCAN's do, so it probably exaggerates differences between layers. The slab's free faces can set its gap. The melt's height is fixed by an assumed volume for each oxide, which the added thickness mostly repeats.", "note": "This is one small glass. Its step scatters from glass to glass by 0.6 to 1.2 V, depending on the layer, so only the mean of many is a prediction. A state's shares are as the DFT code divides it among the atoms, and another division would give other shares.", "zero_of_the_shifts": "The blank only adds HfO₂ to HfO₂, which should shift nothing, yet its vacuum step lies 0.26 ± 0.05 V from that of the stack with no layer, for an unknown cause. So the zero of these shifts is unsure by about that much, and those from the blank were mostly more negative than the measured ones.", "threshold_shift_of_all_cells_V": {"mean": -0.518, "standard_error": 0.065, "cells": 128, "mean_from_the_stack_with_no_layer": -0.254}, "r2SCAN": {"vacuum_step_hafnia_less_silica_eV": -1.413, "slab_gap_eV": 4.051, "highest_filled_state_shares": {"O": 0.95, "Si": 0.01, "Hf": 0.02, "La": 0.02, "Lu": 0.0}, "lowest_empty_state_shares": {"O": 0.39, "Si": 0.0, "Hf": 0.61, "La": 0.0, "Lu": 0.0}, "threshold_shift_V": -0.531, "largest_force_left_eV_per_angstrom": 0.092, "dopants": {"La": {"effective_coordination_number": 5.47, "oxygen_bond_angstrom": 2.437, "share_of_its_oxygens_on_Si": 0.48, "share_of_its_oxygens_on_Hf": 0.52}, "Lu": {"effective_coordination_number": 4.36, "oxygen_bond_angstrom": 2.167, "share_of_its_oxygens_on_Si": 0.78, "share_of_its_oxygens_on_Hf": 0.22}}, "Si_O_Si_bridges": 41, "oxygens_on_one_Si": 14, "O_O_bonds": 0}, "structure_from_the_learned_potentials": {"cell_angstrom": [10.5, 10.5, 30.0], "elements": "O O O O O Si Si O Si Si Si Si O O O O O O Si O O O Si O Si Si O Si Si O O O O O O Si O O O O Si O O O O Si Si Si O O O Si Si Si O O O O O O O Si O O O Si O O Si Si O O Hf Hf O Hf Hf O Hf O O O O O Hf O O O O Hf O O Hf Hf Hf Hf Hf O Hf O O Hf Hf O O O O O O O O Hf O O Hf O Hf O O O O O Hf O O Hf O O O O O Hf O O O O Hf O Hf O O O Hf O O La La O O O O La Lu La O O O La La Lu O O O O", "tags": "11100010101011010011110001001100010111001110101101010011110111000111000021212112221112111112212111112221211122222222222121111112212221112112122211111111111111111111", "positions_angstrom": [[7.337, 0.33, 10.216], [1.246, 8.286, 9.977], [0.219, 2.575, 14.878], [3.056, 2.138, 5.555], [9.836, 2.84, 7.848], [6.588, 8.017, 8.805], [8.072, 5.948, 14.107], [6.633, 6.939, 7.601], [2.787, 8.244, 9.569], [5.746, 5.693, 7.113], [5.35, 3.818, 11.632], [9.728, 3.36, 6.294], [9.52, 9.486, 10.677], [8.957, 9.359, 16.981], [7.892, 8.933, 8.65], [0.692, 8.688, 12.563], [4.562, 0.267, 6.723], [6.863, 2.815, 7.788], [6.52, 6.818, 11.764], [9.038, 0.768, 13.762], [5.986, 2.944, 12.804], [6.663, 7.37, 10.268], [1.737, 2.535, 6.389], [1.404, 1.349, 7.465], [3.181, 6.99, 6.968], [0.482, 5.623, 10.411], [0.522, 5.616, 8.797], [4.098, 9.515, 7.589], [0.087, 8.363, 11.098], [1.242, 0.294, 14.049], [2.936, 9.624, 8.741], [5.341, 8.984, 8.478], [10.031, 4.957, 6.419], [8.607, 2.386, 11.3], [1.696, 6.51, 6.567], [10.127, 2.618, 11.097], [3.711, 8.102, 10.861], [1.96, 4.578, 13.714], [3.284, 7.019, 8.603], [5.412, 4.876, 8.474], [1.685, 9.227, 13.757], [0.484, 1.875, 9.948], [5.877, 5.35, 11.61], [1.871, 3.975, 7.158], [10.361, 4.276, 11.128], [6.883, 3.196, 6.193], [2.784, 5.186, 12.454], [0.002, 1.317, 13.79], [3.531, 8.483, 6.466], [3.754, 4.005, 11.959], [0.426, 2.668, 5.433], [3.993, 8.005, 12.428], [5.512, 3.273, 8.588], [0.095, 1.511, 8.421], [9.652, 6.244, 14.478], [5.597, 7.93, 12.568], [1.932, 5.695, 11.156], [10.055, 6.813, 11.015], [6.562, 4.777, 6.064], [4.939, 8.836, 15.429], [5.898, 0.873, 14.557], [8.538, 10.119, 9.478], [9.449, 0.382, 8.323], [4.343, 6.039, 6.388], [8.344, 2.953, 5.586], [5.026, 10.476, 15.623], [5.496, 3.017, 10.199], [3.487, 6.556, 13.051], [0.892, 5.282, 7.259], [4.426, 1.811, 6.346], [4.299, 2.592, 7.769], [5.72, 2.302, 5.498], [7.338, 1.745, 24.137], [0.335, 2.746, 20.516], [2.085, 0.601, 24.556], [0.53, 8.112, 20.373], [3.837, 1.752, 24.136], [7.507, 1.2, 18.858], [10.496, 2.807, 16.96], [2.082, 5.855, 24.564], [0.334, 3.005, 22.558], [9.085, 8.295, 24.506], [5.599, 9.5, 20.913], [2.02, 6.1, 17.18], [3.89, 2.844, 20.332], [5.59, 0.601, 24.56], [10.354, 1.145, 17.889], [5.299, 6.994, 20.423], [2.043, 1.767, 20.1], [7.491, 2.612, 20.397], [5.332, 6.455, 17.554], [0.332, 5.53, 22.749], [3.832, 7.005, 24.134], [9.038, 10.283, 18.758], [9.085, 9.663, 23.027], [5.68, 5.381, 19.252], [7.138, 8.038, 20.51], [7.126, 3.95, 18.854], [8.904, 5.114, 18.628], [5.531, 4.198, 20.947], [9.082, 5.853, 24.567], [0.334, 1.748, 24.137], [5.586, 9.666, 23.031], [5.667, 1.687, 20.65], [5.584, 5.857, 24.563], [7.593, 6.321, 19.676], [7.15, 9.144, 18.882], [3.803, 4.468, 19.001], [7.337, 0.28, 22.739], [5.584, 3.043, 24.511], [9.086, 3.04, 24.519], [2.084, 9.669, 23.028], [2.082, 8.296, 24.5], [0.334, 8.256, 22.547], [7.335, 7.002, 24.136], [0.334, 0.283, 22.741], [9.084, 4.412, 23.044], [7.344, 3.003, 22.558], [5.581, 8.297, 24.506], [2.07, 9.394, 20.954], [3.836, 8.257, 22.548], [1.999, 2.785, 16.884], [1.913, 5.335, 19.04], [1.987, 4.218, 20.894], [9.079, 4.078, 20.799], [5.655, 0.303, 19.054], [0.017, 6.405, 19.35], [7.34, 8.252, 22.55], [3.834, 5.529, 22.751], [4.224, 1.706, 18.651], [3.838, 0.283, 22.744], [5.585, 4.417, 23.041], [2.087, 3.042, 24.511], [3.571, 0.746, 15.773], [2.376, 7.007, 20.042], [0.294, 3.911, 18.724], [0.333, 7.004, 24.133], [4.011, 9.459, 18.787], [3.807, 8.388, 20.432], [9.084, 0.596, 24.557], [9.096, 9.013, 20.662], [7.337, 5.529, 22.75], [2.082, 4.416, 23.04], [3.837, 3.005, 22.554], [8.714, 6.525, 17.275], [6.579, 3.243, 15.248], [7.159, 0.914, 12.355], [1.667, 8.335, 15.072], [5.873, 0.086, 17.016], [8.846, 3.858, 16.874], [9.322, 1.454, 20.486], [6.937, 8.126, 16.692], [2.925, 2.675, 15.083], [2.343, 0.517, 18.055], [0.476, 9.198, 18.731], [6.824, 6.209, 15.072], [8.184, 4.306, 13.855], [3.902, 6.444, 15.802], [0.087, 7.632, 16.693], [10.309, 4.388, 13.569], [0.433, 2.267, 12.496], [7.848, 6.713, 12.656], [3.212, 9.22, 13.139], [4.486, 4.026, 15.368]]}, "structure_after_r2SCAN": {"cell_angstrom": [10.5, 10.5, 30.0], "elements": "O O O O O Si Si O Si Si Si Si O O O O O O Si O O O Si O Si Si O Si Si O O O O O O Si O O O O Si O O O O Si Si Si O O O Si Si Si O O O O O O O Si O O O Si O O Si Si O O Hf Hf O Hf Hf O Hf O O O O O Hf O O O O Hf O O Hf Hf Hf Hf Hf O Hf O O Hf Hf O O O O O O O O Hf O O Hf O Hf O O O O O Hf O O Hf O O O O O Hf O O O O Hf O Hf O O O Hf O O La La O O O O La Lu La O O O La La Lu O O O O", "tags": "11100010101011010011110001001100010111001110101101010011110111000111000021212112221112111112212111112221211122222222222121111112212221112112122211111111111111111111", "positions_angstrom": [[7.258, 0.32, 10.165], [1.206, 8.294, 9.941], [0.089, 2.554, 14.828], [3.056, 2.138, 5.555], [9.836, 2.84, 7.848], [6.588, 8.017, 8.805], [8.011, 5.922, 14.054], [6.633, 6.939, 7.601], [2.756, 8.243, 9.56], [5.746, 5.693, 7.113], [5.288, 3.864, 11.606], [9.728, 3.36, 6.294], [9.492, 9.542, 10.668], [8.795, 9.344, 16.901], [7.892, 8.933, 8.65], [0.621, 8.637, 12.529], [4.562, 0.267, 6.723], [6.863, 2.815, 7.788], [6.47, 6.854, 11.765], [8.926, 0.747, 13.692], [5.883, 2.986, 12.794], [6.647, 7.384, 10.269], [1.737, 2.535, 6.389], [1.404, 1.349, 7.465], [3.181, 6.99, 6.968], [0.397, 5.646, 10.401], [0.522, 5.616, 8.797], [4.098, 9.515, 7.589], [0.029, 8.376, 11.049], [1.126, 0.283, 13.97], [2.936, 9.624, 8.741], [5.341, 8.984, 8.478], [10.031, 4.957, 6.419], [8.536, 2.379, 11.179], [1.696, 6.51, 6.567], [10.056, 2.635, 11.042], [3.664, 8.09, 10.858], [1.924, 4.569, 13.697], [3.284, 7.019, 8.603], [5.412, 4.876, 8.474], [1.592, 9.219, 13.715], [0.486, 1.902, 9.938], [5.838, 5.384, 11.613], [1.871, 3.975, 7.158], [10.28, 4.293, 11.095], [6.883, 3.196, 6.193], [2.718, 5.212, 12.436], [-0.114, 1.31, 13.734], [3.531, 8.483, 6.466], [3.684, 4.07, 11.857], [0.426, 2.668, 5.433], [3.933, 8.024, 12.428], [5.512, 3.273, 8.588], [0.095, 1.511, 8.421], [9.573, 6.224, 14.486], [5.54, 7.97, 12.552], [1.813, 5.755, 11.198], [9.946, 6.849, 10.924], [6.562, 4.777, 6.064], [4.799, 8.808, 15.327], [5.727, 0.866, 14.48], [8.504, 10.142, 9.466], [9.449, 0.382, 8.323], [4.343, 6.039, 6.388], [8.344, 2.953, 5.586], [4.882, 10.449, 15.544], [5.479, 3.028, 10.199], [3.434, 6.569, 13.047], [0.892, 5.282, 7.259], [4.426, 1.811, 6.346], [4.299, 2.592, 7.769], [5.72, 2.302, 5.498], [7.16, 1.677, 24.056], [0.147, 2.703, 20.44], [1.907, 0.534, 24.476], [0.359, 8.07, 20.295], [3.659, 1.684, 24.056], [7.329, 1.157, 18.792], [10.347, 2.778, 16.901], [1.904, 5.787, 24.484], [0.157, 2.937, 22.477], [8.907, 8.227, 24.425], [5.422, 9.45, 20.831], [1.842, 6.038, 17.108], [3.715, 2.792, 20.254], [5.412, 0.533, 24.479], [10.169, 1.116, 17.81], [5.122, 6.951, 20.332], [1.862, 1.725, 20.034], [7.295, 2.582, 20.316], [5.202, 6.413, 17.476], [0.154, 5.462, 22.669], [3.655, 6.937, 24.054], [8.858, 10.236, 18.681], [8.908, 9.595, 22.947], [5.508, 5.342, 19.176], [6.962, 7.989, 20.43], [6.954, 3.915, 18.756], [8.731, 5.092, 18.547], [5.383, 4.133, 20.865], [8.905, 5.785, 24.486], [0.156, 1.68, 24.057], [5.408, 9.598, 22.951], [5.487, 1.632, 20.575], [5.407, 5.789, 24.483], [7.426, 6.268, 19.626], [6.984, 9.095, 18.804], [3.635, 4.423, 18.943], [7.16, 0.212, 22.658], [5.406, 2.975, 24.431], [8.908, 2.972, 24.439], [1.906, 9.601, 22.947], [1.904, 8.228, 24.42], [0.156, 8.188, 22.467], [7.158, 6.934, 24.056], [0.156, 0.215, 22.661], [8.907, 4.344, 22.964], [7.166, 2.935, 22.478], [5.403, 8.23, 24.426], [1.896, 9.344, 20.874], [3.658, 8.189, 22.467], [1.845, 2.76, 16.844], [1.74, 5.286, 18.973], [1.802, 4.174, 20.817], [8.902, 4.032, 20.727], [5.484, 0.252, 18.974], [-0.147, 6.366, 19.264], [7.162, 8.184, 22.469], [3.656, 5.461, 22.67], [4.042, 1.649, 18.587], [3.66, 0.215, 22.663], [5.407, 4.349, 22.961], [1.909, 2.975, 24.431], [3.415, 0.688, 15.732], [2.207, 6.97, 19.938], [0.112, 3.877, 18.654], [0.155, 6.936, 24.053], [3.835, 9.398, 18.699], [3.631, 8.343, 20.354], [8.906, 0.528, 24.477], [8.922, 8.968, 20.591], [7.159, 5.461, 22.67], [1.904, 4.348, 22.96], [3.659, 2.937, 22.474], [8.55, 6.51, 17.215], [6.504, 3.327, 15.216], [7.047, 0.963, 12.289], [1.561, 8.341, 15.042], [5.725, 0.032, 16.942], [8.695, 3.83, 16.78], [9.141, 1.416, 20.414], [6.785, 8.104, 16.601], [2.834, 2.652, 15.073], [2.158, 0.455, 18.0], [0.305, 9.161, 18.657], [6.738, 6.106, 15.007], [8.137, 4.3, 13.736], [3.72, 6.41, 15.757], [-0.061, 7.609, 16.637], [10.267, 4.373, 13.543], [0.322, 2.276, 12.458], [7.805, 6.777, 12.654], [3.119, 9.239, 13.1], [4.366, 4.029, 15.382]]}, "run_times": ["melt and quench of 2 cells with the learned potential PET-MAD, 64 runs (164 atoms): 2,238 to 6,788 s each on 4 vCPUs (AMD EPYC, Intel Xeon).", "r²SCAN relaxation, 128 runs (164 atoms): 142 to 1,430 s each on 16 vCPUs (AMD EPYC, Intel Xeon).", "HSE06 single point, 4 runs (164 atoms): 454 to 847 s each on 16 vCPUs (AMD EPYC, Intel Xeon)."]}